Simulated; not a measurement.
{"formula": "C34H22F4", "space_group": "P-1", "property": "effective masses", "method": {"name": "r²SCAN+rVV10 without spin–orbit coupling or phonons, as the bare bands' conductivity masses, averaged over each edge's carriers at 300 K", "program": "The DFT code and BoltzTraP2 26.3.1", "known_error": "We have no test on crystals of molecules, whose masses depend strongly on the functional, and whose real carriers often hop as small polarons."}, "notes": ["A carrier's mass is the harmonic mean over directions.", "The distance to the next band is the least at one k-point, among the states within 0.1 eV of the edge.", "Coordinates of k are in the reciprocal axes of the conventional cell.", "The remaining notes are on the crystal's structure and ground state.", "In a crystal of molecules, the gap in r²SCAN+rVV10 was typically 35 to 45% narrower than by G₀W₀ in our tests."], "structure": {"cell": {"a": 7.927, "b": 8.148, "c": 10.697, "alpha": 67.91, "beta": 90.13, "gamma": 68.83}, "sites": [["C", "2i", 0.0025, 0.3072, 0.4709], ["C", "2i", 0.0531, 0.9314, 0.3363], ["C", "2i", 0.1178, 0.7489, 0.4437], ["C", "2i", 0.129, 0.9492, 0.6834], ["C", "2i", 0.1322, 0.2328, 0.998], ["C", "2i", 0.1837, 0.1814, 0.4974], ["C", "2i", 0.225, 0.2914, 0.0721], ["C", "2i", 0.2054, 0.189, 0.8908], ["C", "2i", 0.2536, 0.0007, 0.6036], ["C", "2i", 0.3083, 0.6561, 0.2261], ["C", "2i", 0.3128, 0.6195, 0.4698], ["C", "2i", 0.3685, 0.7059, 0.1053], ["C", "2i", 0.3888, 0.3078, 0.0379], ["C", "2i", 0.3674, 0.2082, 0.8553], ["C", "2i", 0.4063, 0.5871, 0.3636], ["C", "2i", 0.4077, 0.5326, 0.6023], ["C", "2i", 0.4602, 0.2715, 0.9269], ["H", "2i", 0.0048, 0.2191, 0.0247], ["H", "2i", 0.0436, 0.5529, 0.6138], ["H", "2i", 0.1438, 0.9809, 0.2705], ["H", "2i", 0.1369, 0.1371, 0.8357], ["H", "2i", 0.1697, 0.325, 0.1563], ["H", "2i", 0.1702, 0.6589, 0.223], ["H", "2i", 0.2787, 0.7314, 0.0172], ["H", "2i", 0.3362, 0.5648, 0.6816], ["H", "2i", 0.3958, 0.9044, 0.621], ["H", "2i", 0.4245, 0.1706, 0.7732], ["H", "2i", 0.4619, 0.3524, 0.0962], ["F", "2i", 0.1889, 0.7719, 0.7862], ["F", "2i", 0.299, 0.2365, 0.4147]], "relaxed_in": "r²SCAN+rVV10", "starting_structure": "a measured one from the Crystallography Open Database"}, "values": {"electron_mass_mₑ": 1.6, "electron_masses_by_direction_mₑ": {"at 17° from c": 0.93, "at 25° from [1−10]": 1.4, "at 4° from [110]": 7.0}, "electron_density_of_states_mass_mₑ": 1.9, "effective_density_of_conduction_states_at_300_K_per_cm3": 6.7e+19, "conduction_bottom_at": "zone-boundary point k = (0, 0.5, 0)", "distance_to_the_next_conduction_band_eV": 0.53, "hole_mass_mₑ": 1.6, "hole_masses_by_direction_mₑ": {"at 5° from [01−1]": 0.64, "at 4° from [1−10]": 4.2, "at 15° from [111]": 7.7}, "hole_density_of_states_mass_mₑ": 2.3, "effective_density_of_valence_states_at_300_K_per_cm3": 8.5e+19, "valence_top_at": "zone-boundary point k = (0.5, 0.5, 0)", "distance_to_the_next_valence_band_eV": 0.84}, "ground_state": {"method": "r²SCAN+rVV10", "program": "dft", "energy_above_hull_meV_per_atom": 216, "magnetic_order": "none"}, "notes_on_the_results": {"notes": ["The remaining notes are on the crystal's structure and ground state.", "Its volume ends 7% smaller and its cell's b ends 7% shorter than in the measured structure from which it began. The calculation leaves out thermal and zero-point expansion."]}, "run_times": {"this_property": ["r²SCAN+rVV10 single point with band energies, 5 runs (60 atoms, 18 k-points): from 24 s (bands at 51 k-points) to 77 s (bands at 320 k-points) on 16 vCPUs (Intel Xeon), summing to 4.9 min.", "BoltzTraP2, band interpolation and Boltzmann transport (60 atoms, 2 bands, 561 irreducible k-points): 4 s on 4 vCPUs (Intel Xeon).", "Together these used 79 vCPU-minutes."]}}